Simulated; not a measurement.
{"formula": "CsCeHgTe3", "space_group": "Cmcm", "property": "magnetic ground state among collinear orders", "method": {"name": "r²SCAN+rVV10", "program": "dft", "known_error": "On compounds of Ce, Yb and the actinides in our tests, it told rightly whether a magnet has a net moment or is an antiferromagnet in 29 of 41, and gave moments to 30 of 43 that have no magnetic order. Its competing phases and elements may have used any of our builds. Put on one zero, their energies agreed within 0.13 meV per atom in nine of ten, but about one magnetic run in fifty ended in another state."}, "notes": ["The moments are spins alone, and a site's is that within a sphere whose radius is about 0.4 of its atom's shortest bond.", "The values with spin–orbit coupling rest on a further run, with no atom moved and the spins started along c. All the others leave it out. A small change in Ce's spin doesn't show that the coupling matters little.", "r²SCAN leaves the 4f electron of trivalent Ce at the Fermi level, which can make an insulator a metal. A partly filled 4f shell has several states in r²SCAN, and a calculation can end in one that is up to 0.1 eV per atom above the lowest.", "The moment on Ce is the spin alone, without the orbital moment, which opposes the spin and is usually larger."], "caution": "Some of these results are doubtful; see the notes after them.", "structure": {"cell": {"a": 4.612, "b": 16.615, "c": 12.019}, "sites": [["Cs", "4c", 0, 0.2516, 0.25], ["Ce", "4a", 0, 0, 0], ["Hg", "4c", 0, 0.543, 0.25], ["Te", "4c", 0, 0.9343, 0.25], ["Te", "8f", 0, 0.3702, 0.5502]], "relaxed_in": "r²SCAN+rVV10", "starting_structure": "a calculated one from the Open Quantum Materials Database"}, "values": {"magnetic_order": "antiferromagnetic", "kind_of_order_is_decided_in_this_method": true, "net_moment_μB_per_formula_unit": 0.0, "site_moments_μB": {"Ce": [1.05, -1.05]}, "with_spin_orbit": {"sizes_of_spin_moments_μB": {"Ce": 1.04}}, "without_it_on_the_same_k_points": {"sizes_of_spin_moments_μB": {"Ce": 1.05}}, "list_of_orders": [{"order": "the ground state's order (spins opposed in all of the Ce–Ce pairs at 4.61 Å, all at 6.01 Å and half at 8.62 Å)", "energy_meV_per_magnetic_atom": -1.5}, {"order": "spins opposed in all of the Ce–Ce pairs at 4.61 Å, half at 6.01 Å and half at 8.62 Å", "energy_meV_per_magnetic_atom": -1.3}, {"order": "spins opposed in all of the Ce–Ce pairs at 4.61 Å, none at 6.01 Å and half at 8.62 Å", "energy_meV_per_magnetic_atom": -0.8}, {"order": "spins opposed in none of the Ce–Ce pairs at 4.61 Å, all at 6.01 Å and all at 8.62 Å", "energy_meV_per_magnetic_atom": -0.7}, {"order": "parallel spins", "energy_meV_per_magnetic_atom": 0}]}, "ground_state": {"method": "r²SCAN+rVV10", "program": "dft", "energy_above_hull_meV_per_atom": 0}, "notes_on_the_results": {"notes": ["By their coarse meshes of k-points, the list's energies can be several meV off.", "Spins are opposed in all of the Ce–Ce pairs at 4.61 Å and in all at 6.01 Å. The spins form alternating (112) layers, 3.6 Å apart. The pairs that Te bridges at over 140° are Ce–Te–Ce at 6.01 Å (140°), all opposed.", "This is the lowest state found from ten collinear starts. The list's distances and energies, per Ce, are from rougher runs with fewer k-points, on the structure relaxed from parallel spins. With the full k-points, and relaxed only where that promised a gain, this state lies 1.6 meV per Ce below parallel spins. Relaxing this order promised next to no gain, so its structure is the one to which the parallel start relaxed. The list leaves out further states, from −0.7 up.", "Beside the open 4f shell of trivalent Ce, the gap in r²SCAN+rVV10 usually opens at the 4f levels, and one of this size was typically a third of HSE06's in our tests."]}}